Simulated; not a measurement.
{"formula": "IrSiS", "space_group": "P2_1/c", "property": "point defect", "of": {"defect": "Ir vacancy"}, "method": {"name": "r²SCAN supercell at one k-point, searched from several starting structures in PBEsol, corrected for its size, and set against HSE06's band edges", "program": "VASP 6.6.1, with our DFT code for the band edges and the permittivity, and pydefect 0.10.1 for the correction"}, "notes": ["Charges from +3 to −3 were calculated, in a supercell of 72 atoms whose images lie 11.2 Å apart. There, at one mean-value k-point, away from Γ, VASP relaxed 20 defect structures with PBEsol, and then, with r²SCAN, the best at each charge that the defect held. A relaxation stops, often at its first step in the second functional, once it is predicted to gain under 4 meV more in the first or 8 meV in the second, and that gain is counted. One that runs out of steps may have up to 50 meV left. The size correction (after Kumagai and Oba) uses a static permittivity of 15.9 to 17.2 by axis.", "The remaining notes are on the crystal's structure and ground state.", "The gap in r²SCAN is typically 20 to 30% too narrow, by our tests."], "caution": "Some of these results are doubtful; see the notes after them.", "structure": {"cell": {"a": 5.861, "b": 5.896, "c": 5.954, "beta": 111.6}, "sites": [["Ir", "4e", 0.2283, 0.005, 0.2079], ["Si", "4e", 0.1606, 0.1304, 0.8164], ["S", "4e", 0.3392, 0.6126, 0.1355]], "relaxed_in": "r²SCAN", "starting_structure": "a guess, made by putting other elements into another crystal's structure, and relaxing or resizing it with learned potentials"}, "values": {"host_band_gap_eV": 1.81, "stable_charges": [1, 0, -1], "transition_levels": [{"charges": "+1/0", "above_valence_band_eV": 0.79, "below_conduction_band_eV": 1.02}, {"charges": "0/-1", "above_valence_band_eV": 1.13, "below_conduction_band_eV": 0.68}], "formation_energy_with_fermi_level_at_valence_band_top_eV": {"+1": 2.68, "0": 3.48, "-1": 4.61, "-2": 6.58, "-3": 8.86}, "formation_energy_with_fermi_level_in_mid_gap_eV": 3.48, "growth_for_these_energies": {"favours_the_defect": "most", "chemical_potentials_from_elements_at_0_K_eV": {"Ir": -0.58}, "in_equilibrium_with": ["solid SiS₂ from the Materials Project", "solid IrSi from the Materials Project"]}, "opposite_growth": {"chemical_potentials_from_elements_at_0_K_eV": {"Ir": -0.32}, "in_equilibrium_with": ["solid IrS₂ from the Materials Project", "solid Ir₃Si₂ (structure by analogy)"], "adds_to_formation_energy_eV": 0.26}, "unpaired_electrons": {"+1": 0, "0": 1, "-1": 0}, "capture_of_a_carrier": {"charge_before": 1, "captures": "electron", "zero_phonon_line_eV": 1.02, "relaxation_energy_eV": 0.31, "mean_phonon_energy_meV": 35, "huang_rhys_factor": 8.9, "classical_barrier_to_nonradiative_capture_eV": 0.4, "emission_peak_if_radiative_eV": 0.71, "emission_width_at_300_K_eV": 0.32}}, "ground_state": {"method": "r²SCAN", "program": "our DFT code", "energy_above_hull_meV_per_atom": 0, "magnetic_order": "none"}, "notes_on_the_results": {"notes": ["Aligned by the mean electrostatic potential, HSE06's valence-band top lies 0.35 eV below r²SCAN's, and its conduction-band bottom 0.18 eV above r²SCAN's, whose gap is 1.28 eV with the supercell's settings. These values leave out spin–orbit coupling, which narrows the ground state's gap by 0.08 eV. Unless it is said below, a deep level stays put while those edges move, so its depth changes by that edge's shift.", "At a charge of +1, its 3 nearest Si (at first 2.32 to 2.37 Å away) move by up to 0.3 Å outwards, and its 3 nearest S (at first 2.44 to 2.48 Å away) move by under 0.05 Å on average. At a charge of 0, with one unpaired electron and 31% of the atoms' spin on one Si, its 3 nearest Si (at first 2.32 to 2.37 Å away) move about 0.05 Å outwards, and its 3 nearest S (at first 2.44 to 2.48 Å away) move by under 0.05 Å on average. At a charge of −1, its 3 nearest Si (at first 2.32 to 2.37 Å away) move by up to 0.1 Å outwards and 0.3 Å inwards, and its 3 nearest S (at first 2.44 to 2.48 Å away) move by under 0.05 Å on average.", "At a charge of +1 the defect can capture an electron from the conduction-band bottom, which frees 1.02 eV. The atoms then move, by 1.8 amu^½ Å in mass-weighted distance, and give 0.31 eV to phonons, so the emission peaks at 0.71 eV. Of that relaxation, 0.02 eV is the correction for the cell's size, mostly for the ions' polarisation beyond it. The motion and its forces are only those within the cell. By the forces that set off that motion, the phonons' mean energy is 35 meV, and so the Huang–Rhys factor is 8.9. That makes the band 0.24 eV wide at half its height in the cold, and 0.32 eV at 300 K. The two states' parabolas cross 0.40 eV up, which is the classical barrier to capture without light. Any error in HSE06's gap passes into these energies. Stiff modes rule the phonons' mean energy, so the Huang–Rhys factor is a lower bound. In our tests in GaN, this method's emission peaks were 0.15 to 0.9 eV too low.", "At a charge of −2 and −3, where it isn't stable, the last carriers may be the band's own, which only so small a cell holds near the defect."], "on_the_method": {"known_error": "This sort of defect wasn't checked systematically, but donors' levels deeper than 0.1 eV were 0.4 eV from measured ones on average, and anion vacancies' 0.6 eV; formation energies were 0.5 eV off for Schottky and Frenkel pairs, nearly all in halides, and a like calculation of neutral oxygen vacancies was 0.8 eV off."}}, "run_times": {"this_property": ["Our DFT code, r²SCAN single point (12 atoms, 48 k-points): 5 s on 4 vCPUs (AMD EPYC).", "Our DFT code, HSE06 single point with band energies (12 atoms, 80 k-points, bands at 7 k-points): 2.7 min on 16 vCPUs (Intel Xeon).", "Our DFT code, r²SCAN single point with band energies (12 atoms, 96 k-points, bands at 4 k-points): 16 s on 4 vCPUs (Intel Xeon).", "Our DFT code, r²SCAN DFPT Γ-point phonons, permittivity and Born charges with their ground state (12 atoms, 128 k-points, further k-points of its own for the field's response): 1.7 min on 16 vCPUs (AMD EPYC).", "pydefect, finite-size charge corrections, 22 runs: 2 to 3 s each on 4 vCPUs (AMD EPYC), summing to 48 s.", "Its runs, timed or not, include those on the perfect crystal, and any on an element, but not those behind its hull of competing phases."]}}